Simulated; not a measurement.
{"formula": "La3Ni3In8", "space_group": "C2/m", "property": "Bader charges", "method": {"name": "r²SCAN, with Bader's analysis of the density", "program": "our DFT code", "known_error": "In our tests on over 100 crystals, our DFT code's and VASP's mean charges of an element differed by 0.01 e in the median, and by about 0.3 e at most, in perchlorates, where our DFT code's match a calculation with all the electrons."}, "notes": ["Sites are numbered by element in the order of the structure's list, and are given only where an element's atoms differ by 0.05 e or more.", "A Bader charge is not an oxidation state: in a salt it's usually smaller, and in an alloy it also counts how the atoms share the space.", "Our own script averages the atoms' charges, and gives any maximum of the density on a bond between two like atoms of a non-metal or metalloid to those atoms.", "Electrons between the atoms, as in an electride, count as an atom's unless the density has a maximum there."], "structure": {"cell": {"a": 17.195, "b": 4.813, "c": 9.185, "beta": 122.53}, "sites": [["La", "2a", 0, 0, 0], ["La", "4i", 0.2829, 0, 0.2766], ["Ni", "2c", 0, 0, 0.5], ["Ni", "4i", 0.3421, 0, 0.6768], ["In", "4i", 0.1327, 0, 0.8305], ["In", "4i", 0.1531, 0, 0.4367], ["In", "4i", 0.3528, 0, 0.9645], ["In", "4i", 0.4877, 0, 0.6557]], "relaxed_in": "r²SCAN", "starting_structure": "a calculated one from the Alexandria database"}, "values": {"mean_charges_e": {"La": 1.35, "Ni": -0.6, "In": -0.28}, "charges_of_unlike_sites_e": {"La1": 1.41, "La2": 1.33, "Ni1": -0.48, "Ni2": -0.66, "In1": -0.42, "In2": -0.17, "In3": -0.51, "In4": -0.03}, "mean_basin_volumes_Å3": {"La": 23.5, "Ni": 17.9, "In": 24.5}}, "ground_state": {"method": "r²SCAN", "program": "our DFT code", "energy_above_hull_meV_per_atom": 75, "magnetic_order": "none"}, "run_times": {"this_property": ["Our DFT code, r²SCAN single point with Bader charges (14 atoms, 300 k-points): 41 s on 16 vCPUs (Intel Xeon)."]}}